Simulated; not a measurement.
{"formula": "Cu4ZrS4", "space_group": "I-42m", "property": "second-order optical susceptibility", "method": {"name": "r²SCAN perturbation theory to third order, for the electrons at low frequency with the ions held", "program": "The DFT code, with our own scripts for the figures over directions", "known_error": "In our tests on 17 crystals with gaps over 1.5 eV in r²SCAN, a main entry was typically 15% from the one measured with infrared light and at worst 3 times it, in NaNO₂, and small entries were far rougher."}, "notes": ["The response has local fields but no excitons, and keeps r²SCAN's own gap, which is about 1.9 eV on its k-mesh, though a mesh can miss the band edges.", "d is half of χ⁽²⁾, in Voigt's notation with x, y and z along a, b and c. Symmetry, and Kleinman's at low frequency, gives the entries that aren't listed, and all change sign in the inverted crystal.", "A powder's d is Kurtz and Perry's root mean square over orientations, which ignores phase matching. The largest d is a size, without its sign.", "Copper's filled 3d levels lie too high in r²SCAN, which often makes the gap far too narrow, so the electrons' response may be several times too large.", "A direction in square brackets is a lattice vector's.", "The remaining notes are on the crystal's structure and ground state.", "r²SCAN puts Cu's and Ag's filled d levels too high, so such a compound's gap is typically 0.6 to 1.1 eV too narrow, and can close."], "values": {"powder_d_pm_per_V": 57.8, "largest_d_with_pump_and_harmonic_polarised_alike_pm_per_V": 79.0, "light_polarised_for_that_d": "along [221]", "d_pm_per_V": {"d14": -68.4}, "refractive_indices_for_light_polarised": {"across c": 2.862, "along c": 2.815}, "miller_ratio_pm_per_V": 0.161}, "structure": {"cell": {"a": 5.545, "c": 10.742}, "sites": [["Cu", "4c", 0, 0.5, 0], ["Cu", "4e", 0, 0, 0.2608], ["Zr", "2a", 0, 0, 0], ["S", "8i", 0.2486, 0.2486, 0.3719]], "relaxed_in": "r²SCAN", "starting_structure": "a calculated one, made by putting other elements into a structure from the Materials Project or the Crystallography Open Database and relaxing it with the learned potential PET-OMat"}, "ground_state": {"method": "r²SCAN", "program": "dft", "energy_above_hull_meV_per_atom": 59, "magnetic_order": "none"}, "notes_on_the_results": {"notes": ["Miller's ratio is the powder's d over the cube of the mean linear susceptibility. The run bounds its own numerical error at 0.02 pm/V in an entry of d."]}, "run_times": {"this_property": ["r²SCAN DFPT Raman tensors and χ⁽²⁾ with their ground state (9 atoms, 4×4×4 k-mesh, 7×7×7 k-mesh for the density and further k-points of its own for the field's response): 2.6 min on 16 vCPUs (Intel Xeon)."]}}